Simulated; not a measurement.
{"formula": "Na3Sb", "space_group": "P6_3/mmc", "property": "relaxed structure and ground state", "method": {"name": "PBEsol", "program": "dft", "in_general": "The crystal is relaxed with density functional theory in a plane-wave PAW code, using PBEsol, a GGA functional, with spin. DFT starts from a learned potential's guess (PET-MAD or PET-OMat) where that lies near the starting structure, and from the starting structure too where the guess goes far. A few collinear magnetic orders are tried wherever a moment survives, and the relaxation keeps the starting symmetry unless such an order lowers it. All this is at 0 K, for perfectly ordered crystals, without zero-point energy, spin–orbit coupling, a Hubbard U or long-range dispersion forces."}, "structure": {"cell": {"a": 5.314, "c": 9.449}, "sites": [["Na", "2b", 0, 0, 0.25], ["Na", "4f", "1/3", "2/3", 0.5825], ["Sb", "2c", "1/3", "2/3", 0.25]], "relaxed_in": "PBEsol", "starting_structure": "a measured one from the Crystallography Open Database", "before_relaxation": {"space_group": "P6_3/mmc", "cell": {"a": 5.355, "c": 9.496}, "sites": [["Na", "2b", 0, 0, 0.25], ["Na", "4f", "1/3", "2/3", 0.583], ["Sb", "2c", "1/3", "2/3", 0.25]]}}, "values": {"volume_Å3_per_atom": 28.89, "density_g_per_cm3": 2.74, "formation_energy_eV_per_atom": -0.431, "band_gap_eV": 0.43, "least_direct_gap_eV": 0.43, "magnetic_order": "none"}, "measured": ["Measured at an unlisted temperature: a = 5.355 Å and c = 9.496 Å (Zeitschrift für Physikalische Chemie, Abteilung B: Chemie der Elementarprozesse, Aufbau der Materie 37, 323, 1937; COD 1010292). Cells that old were often given in kX units, and so may be 0.2% too short. The relaxed volume is 2.0% smaller. In the measured cell, the relaxed fractional coordinates put every atom within 0.01 Å of its measured place."], "notes_on_the_results": {"notes": ["Relaxed Na₃Sb: space group P6_3/mmc, 8 atoms in the primitive cell, 28.89 Å³ per atom, 2.74 g/cm³", "Neighbours: Na1 has 3 Sb at 3.07 Å and 6 Na at 3.45 Å. Na2 has 4 Sb (1 at 3.14 and 3 at 3.45 Å) and 7 Na (1 at 3.17, 3 at 3.44 and 3 at 3.45 Å). Sb has 11 Na (3 at 3.07, 2 at 3.14 and 6 at 3.45 Å).", "Formation energy: −0.431 eV per atom, from bcc Na (space group Im-3m) and rhombohedral Sb (space group R-3m).", "Magnetism: no moments survive from a start with parallel spins.", "Band gap (PBEsol): 0.43 eV, direct, at Γ."]}, "run_times": {"this_calculation": ["PBEsol single point, 2 runs (8 atoms): 5 s (196 k-points) and 6 s (75 k-points, spin-polarised) on 4 vCPUs (Intel Xeon).", "PBEsol relaxation (8 atoms, 108 k-points, 4 steps): 7 s on 4 vCPUs (Intel Xeon).", "PBEsol single point with band energies, 2 runs (8 atoms, 144 k-points): 5 s (bands at 3 k-points) and 8 s (bands at 64 k-points) on 4 vCPUs (Intel Xeon).", "Together these used 2.1 vCPU-minutes."]}}